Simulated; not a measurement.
{"formula": "Ti6Au2ON", "space_group": "Fm-3m", "property": "optical response and colour of a metal", "method": {"name": "r²SCAN", "program": "dft", "known_error": "In our tests on 21 metals, its reflectance near 633 nm missed the measured one by 4 percentage points in the median, but by 19 to 28 in copper, TiN and AuAl₂, and in an earlier test by 38 in VN."}, "notes": ["The spectrum is that of independent particles, without local fields or spin–orbit coupling. The free electrons' damping isn't calculated, but taken as 0.1 eV. The transitions between bands are smeared by 0.1 eV, and their lifetimes, which would smooth peaks and dips, are left out.", "A reflectance is a flat surface's at normal incidence, and the colour is that of its mirror reflection in daylight. They and ε are means over polarisations. The film is free-standing and has that mean ε, and the sunlight is AM1.5G. The sphere is far smaller than the wavelength, and a value for a range is a mean over photon energy. The dip is the lowest clear local minimum from 390 to 750 nm, and its place is only rough.", "r²SCAN puts the filled d bands of Au too high, so any transitions from them begin too low, in a true metal by some tenths of an eV. These are the figures of the magnetic order that is given, and can change much with that order. The plasma energy and colour can be far off if the moments are false.", "The lowest plasmon is taken as the first energy at which ε₁ rises through zero with an ε₂ under 2, or under 5 if that zero is sharp. The strongest peak of energy loss can lie far higher. Over 8 eV ε₁ often grazes zero, so the plasmon can be many eV wide, and another zero could have counted. Its energy hasn't been tested against measurement.", "The remaining notes are on the crystal's structure and ground state.", "r²SCAN can give a metal moments that are too large, or that the real one lacks, and can choose the wrong order."], "values": {"unscreened_plasma_energy_of_free_electrons_eV": 2.9, "lowest_plasmon_eV": 13.73, "interband_onset_eV": null, "reflectance_percent": {"450 nm": 48, "550 nm": 56, "633 nm": 54, "650 nm": 54}, "permittivity_at_633_nm": {"ε1": 2.2, "ε2": 22}, "dip_in_reflectance": {"wavelength_nm": 420, "reflectance_percent": 36}, "interband_ε2": {"0.5 eV": 43, "0.75 eV": 38, "1 eV": 32, "1.25 eV": 28, "1.5 eV": 27, "2 eV": 22, "3 eV": 9.7, "5 eV": 7.2}, "colour_CIELAB": {"L*": 80, "a*": -7, "b*": 7, "C*": 10}, "sunlight_absorbed_by_an_opaque_piece_percent": 45, "daylight_through_a_10_nm_film_percent": 20, "absorption_of_a_small_sphere_in_water_um2_per_um3": {"400 to 700 nm": 16, "700 to 1350 nm": 4.7}, "mean_interband_ε2_from_800_to_2500_nm": 33}, "structure": {"cell": {"a": 8.233}, "sites": [["Ti", "24e", 0.2523, 0, 0], ["Au", "8c", 0.25, 0.25, 0.25], ["O", "4a", 0, 0, 0], ["N", "4b", 0.5, 0.5, 0.5]], "relaxed_in": "r²SCAN", "starting_structure": "a calculated one from the Alexandria database"}, "ground_state": {"method": "r²SCAN", "program": "dft", "energy_above_hull_meV_per_atom": 0, "magnetic_order": "ferromagnetic"}, "notes_on_the_results": {"notes": ["The mean ε₁ first rises through zero at 0.47 eV, but with an ε₂ of 51 that is too damped to count as a plasmon. The lowest zero that is sharp, or has little loss, is the plasmon at 13.73 eV.", "Up to 8 eV, the mean ε₂ of the transitions between bands has local peaks of 17 at 3.2 eV and 12 at 5.7 eV. It is already over 1 at 0.3 eV, the lowest energy that is looked at, so no onset is given. A clear window, in which it stays under 1 just above the plasmon, is looked for only where the plasmon lies under 5 eV.", "Between 0.5 and 5 eV, a small sphere of it in water absorbs with its most prominent peak at 4.28 eV, where its cross-section for each volume is 55 μm² per μm³ and ε is −0.44 + 7.1i. The sphere's plasmon needs ε₁ near −3.5 and a small ε₂."]}, "run_times": {"this_property": ["r²SCAN single point with independent-particle optics (10 atoms, 864 k-points, 137 bands, k·p interpolation between the k-points, spin-polarised): 1.9 min on 4 vCPUs (AMD EPYC)."]}}